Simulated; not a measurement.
{"formula": "MoCo2Ir", "space_group": "Cmcm", "property": "magnetic ground state among collinear orders", "method": {"name": "r²SCAN", "program": "dft", "known_error": "On metals of V to Ni other than oxides and halides in our tests, it told rightly whether a magnet has a net moment or is an antiferromagnet in 82 of 96, made strong magnets' net moments 14% too large on average, and gave moments to 13 of 22 that have no magnetic order. Its competing phases and elements may have used any of our builds. Put on one zero, their energies agreed within 0.13 meV per atom in nine of ten, but about one magnetic run in fifty ended in another state."}, "notes": ["The moments are spins alone, and a site's is that within a sphere whose radius is about 0.4 of its atom's shortest bond.", "The values with spin–orbit coupling rest on a further run, with no atom moved and the spins started along c. All the others leave it out.", "r²SCAN puts the magnetic metals Cr, Fe and Co too low in energy beside many of their compounds, so one that has been made can seem unstable, most of all where that element is among its competing phases.", "Plain r²SCAN's moments in the antiferromagnetic metals that we tested were about right where the measured ones are large, but 1 to 2 μB too high where those are about 2 μB or less. Plain r²SCAN also gives moments, small or large, to many metals that have no magnetic order."], "caution": "Some of these results are doubtful; see the notes after them.", "values": {"magnetic_order": "antiferromagnetic", "kind_of_order_is_decided_in_this_method": true, "net_moment_μB_per_formula_unit": 0.0, "site_moments_μB": {"Mo": [0.15, -0.15], "Co": [1.36, -1.36], "Ir": [0.09, -0.09]}, "with_spin_orbit": {"sizes_of_spin_moments_μB": {"Co": 1.35}}, "without_it_on_the_same_k_points": {"sizes_of_spin_moments_μB": {"Co": 1.36}}, "list_of_orders": [{"order": "the ground state's order (spins opposed in none of the Co–Co pairs at 2.53 Å, none at 2.60 Å, none at 2.69 Å and all at 3.74 Å)", "energy_meV_per_magnetic_atom": -14.8}, {"order": "parallel spins", "energy_meV_per_magnetic_atom": 0}, {"order": "spins opposed in all of the Co–Co pairs at 2.53 Å, none at 2.60 Å, none at 2.69 Å and none at 3.74 Å", "energy_meV_per_magnetic_atom": 5.4}, {"order": "spins opposed in none of the Co–Co pairs at 2.53 Å, none at 2.60 Å, all at 2.69 Å and half at 3.74 Å", "energy_meV_per_magnetic_atom": 10.6}]}, "structure": {"cell": {"a": 5.336, "b": 8.961, "c": 4.216}, "sites": [["Mo", "4c", 0, 0.1633, 0.25], ["Co", "8g", 0.2454, 0.9212, 0.25], ["Ir", "4c", 0, 0.6621, 0.25]], "relaxed_in": "r²SCAN", "starting_structure": "a calculated one from the Open Quantum Materials Database"}, "ground_state": {"method": "r²SCAN", "program": "dft", "energy_above_hull_meV_per_atom": 84}, "notes_on_the_results": {"notes": ["By their coarse meshes of k-points, the list's energies can be several meV off.", "Spins are parallel out to 3.65 Å, and opposed in half of the Co–Co pairs at 3.72 Å and in none at 4.22 Å. The spins form (010) layers 1.4 to 3.1 Å apart, two up and two down.", "This is the lowest state found from 15 collinear starts. The list's distances and energies, per Co, are from rougher runs with fewer k-points, on the structure relaxed from parallel spins. With the two compared states relaxed and with the full k-points, this state lies 17.3 meV per Co below parallel spins. The list leaves out further states, from +23 up."]}}